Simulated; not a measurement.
{"formula": "MgCo2Si", "space_group": "P4/mmm", "property": "magnetic ground state among collinear orders", "method": {"name": "r²SCAN", "program": "dft", "known_error": "On metals of V to Ni other than oxides and halides in our tests, it told rightly whether a magnet has a net moment or is an antiferromagnet in 82 of 96, made strong magnets' net moments 14% too large on average, and gave moments to 13 of 22 that have no magnetic order. Its competing phases and elements may have used one too. Put on one zero, their energies agreed within 0.13 meV per atom in nine of ten, but about one magnetic run in fifty ended in another state."}, "notes": ["The moments are spins alone, and a site's is that within a sphere whose radius is about 0.4 of its atom's shortest bond.", "r²SCAN puts the magnetic metals Cr, Fe and Co too low in energy beside many of their compounds, so one that has been made can seem unstable, most of all where that element is among its competing phases.", "r²SCAN can give a metal moments that are too large, or that the real one lacks, and can choose the wrong order."], "caution": "Some of these results are doubtful; see the notes after them.", "values": {"magnetic_order": "antiferromagnetic", "kind_of_order_is_decided_in_this_method": true, "net_moment_μB_per_formula_unit": 0.0, "site_moments_μB": {"Co": [0.65, -0.65]}, "list_of_orders": [{"order": "the ground state's order (spins opposed in none of the Co–Co pairs at 2.56 Å, all at 2.78 Å and none at 3.52 Å)", "energy_meV_per_magnetic_atom": -18.7}, {"order": "spins opposed in none of the Co–Co pairs at 2.56 Å, half at 2.78 Å and none at 3.52 Å", "energy_meV_per_magnetic_atom": -15.7}, {"order": "spins opposed in none of the Co–Co pairs at 2.56 Å, 1/4 at 2.78 Å and none at 3.52 Å (0.4 μB on Co)", "energy_meV_per_magnetic_atom": -3.0}, {"order": "parallel spins (0.4 μB on Co)", "energy_meV_per_magnetic_atom": 0}, {"order": "spins opposed in all of the Co–Co pairs at 2.56 Å, half at 2.78 Å and none at 3.52 Å", "energy_meV_per_magnetic_atom": 14.3}]}, "structure": {"cell": {"a": 2.782, "c": 6.083}, "sites": [["Mg", "1a", 0, 0, 0], ["Co", "2h", 0.5, 0.5, 0.288], ["Si", "1b", 0, 0, 0.5]], "relaxed_in": "r²SCAN", "starting_structure": "a calculated one from the Alexandria database"}, "ground_state": {"method": "r²SCAN", "program": "dft", "energy_above_hull_meV_per_atom": 60}, "notes_on_the_results": {"notes": ["By their coarse meshes of k-points, the list's energies can be several meV off.", "Spins are parallel out to 2.58 Å, and opposed in all of the Co–Co pairs at 2.78 Å and in none at 3.50 Å. The spins form alternating (110) layers, 2.0 Å apart.", "This is the lowest state found from 14 collinear starts. The list's distances and energies, per Co, are from rougher runs with fewer k-points, on the structure relaxed from parallel spins. With the two compared states relaxed and with the full k-points, this state lies 19.3 meV per Co below parallel spins. The list leaves out further states, from +16.1 up."]}}